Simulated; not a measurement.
{"material": "amorphous SiO₂/largely crystalline HfO₂ with an oxide layer of 50% Li and 50% Ti", "family": "dipole layers between amorphous silica and largely crystalline hafnia", "design": {"dopant": "Li", "codopant": "Ti", "share": 50}, "added_cations_1e14_per_cm2": {"Li": 3.63, "Ti": 3.63}, "method": "Learned potentials made this structure. NEP89 quenched the two films, and PET-MAD relaxed them, and then, with every mass set to 25 u, melted the middle of the stack at 5000 K, held it at 3200 K for 4.5 ps, cooled it to 1400 K in 9 ps and then to 100 K, and relaxed it. r²SCAN at 500 eV (PAW, Γ point, dipole correction) then relaxed it for up to 12 steps, towards 0.12 eV/Å. Atoms tagged 0 stayed where the potentials put them, and those tagged 2 moved as one body. The undoped stacks' and crystalline oxides' values were calculated beforehand in the DFT code, with the same PAW files. A threshold shift is the vacuum step of a blank, which is the same stack with a layer of HfO₂, less this stack's.", "check_against_measurements": "This method missed its check: for six elements, differences between mean shifts were 0.32 V off, where 0.25 was allowed and predicting no change gives 0.44. That supports a large change's direction, and not its size. The other quantities are unchecked. No measured shift was compared for Li. Measured with Ti alone, in other stacks: about +0.25 V for 1 nm of its oxide (Maeng et al., Applied Physics Letters 96, 082905, 2010).", "limits": "There is no silicon channel, gate metal or fixed charge, and the layer was put at the interface by hand. The potentials have no explicit long-range electrostatics. PET-MAD's energies favour large dipoles more than r²SCAN's do, so it probably exaggerates differences between layers. The slab's free faces can set its gap. The melt's height is fixed by an assumed volume for each oxide, which the added thickness mostly repeats.", "note": "This is one small glass. Its step scatters from glass to glass by 0.6 to 1.2 V, depending on the layer, so only the mean of many is a prediction. A state's shares are as the DFT code divides it among the atoms, and another division would give other shares.", "zero_of_the_shifts": "The blank only adds HfO₂ to HfO₂, which should shift nothing, yet its vacuum step lies 0.26 ± 0.05 V from that of the stack with no layer, for an unknown cause. So the zero of these shifts is unsure by about that much, and those from the blank were mostly more negative than the measured ones.", "threshold_shift_of_all_cells_V": {"mean": -0.652, "standard_error": 0.075, "cells": 128, "mean_from_the_stack_with_no_layer": -0.387}, "r2SCAN": {"vacuum_step_hafnia_less_silica_eV": -0.783, "slab_gap_eV": 3.444, "highest_filled_state_shares": {"O": 0.94, "Si": 0.01, "Hf": 0.03, "Li": 0.0, "Ti": 0.02}, "lowest_empty_state_shares": {"O": 0.21, "Si": 0.0, "Hf": 0.05, "Li": 0.01, "Ti": 0.72}, "threshold_shift_V": -0.388, "largest_force_left_eV_per_angstrom": 0.073, "dopants": {"Li": {"effective_coordination_number": 3.1, "oxygen_bond_angstrom": 1.951, "share_of_its_oxygens_on_Si": 0.33, "share_of_its_oxygens_on_Hf": 0.67}, "Ti": {"effective_coordination_number": 4.45, "oxygen_bond_angstrom": 1.885, "share_of_its_oxygens_on_Si": 0.35, "share_of_its_oxygens_on_Hf": 0.53}}, "Si_O_Si_bridges": 44, "oxygens_on_one_Si": 8, "O_O_bonds": 0}, "structure_from_the_learned_potentials": {"cell_angstrom": [10.5, 10.5, 28.0], "elements": "O O O O O Si Si O O O O O O O Si O O Si O O O Si Si Si Si O O Si O O O Si O Si O O O O O O O Si O O O Si O Si O O Si Si O O Si O Si O O Si Si O O O Si O Si O O Si O Si Hf Hf Hf Hf Hf O O O O Hf O O Hf O Hf Hf Hf O O O O Hf O Hf O O O O O O O O O O O O O O O Hf Hf O Hf O Hf O O O Hf O Hf O O O O Hf O Hf O Hf Hf Hf O O O O O O O O O Hf Li O Ti O O Li O O Ti Li Ti Li O O Ti O O O", "tags": "111011110011111000011110100010110000011011011000010000010010110001100001212121212122212122111222111222212211211212212212111122111111212212212211111111111111111111", "positions_angstrom": [[5.258, 0.497, 12.114], [2.55, 9.948, 10.539], [2.068, 4.67, 10.067], [6.349, 4.383, 5.746], [6.906, 8.975, 9.279], [3.918, 6.516, 12.764], [1.404, 4.842, 11.54], [5.027, 6.244, 11.552], [3.03, 7.819, 6.098], [0.044, 4.913, 8.477], [0.09, 0.117, 10.12], [8.676, 3.322, 12.661], [7.839, 9.938, 11.688], [7.514, 5.011, 11.154], [4.884, 2.05, 11.84], [4.617, 9.996, 6.267], [5.6, 1.878, 5.752], [1.66, 4.864, 8.533], [2.139, 3.711, 7.501], [2.472, 5.751, 12.362], [7.436, 7.487, 11.432], [7.343, 2.78, 13.504], [2.626, 9.871, 8.933], [7.954, 4.515, 6.01], [6.51, 6.251, 10.879], [3.749, 8.804, 8.447], [10.024, 2.492, 7.432], [2.183, 3.877, 5.88], [7.074, 1.252, 17.145], [4.959, 3.397, 7.826], [3.378, 8.049, 13.082], [8.922, 4.224, 11.316], [3.728, 3.622, 5.45], [8.817, 10.15, 6.146], [9.662, 0.844, 5.415], [1.021, 2.878, 5.284], [1.15, 9.013, 8.445], [6.073, 2.952, 12.473], [6.374, 6.442, 9.272], [2.187, 6.271, 7.938], [10.262, 5.278, 11.493], [1.969, 2.207, 12.947], [5.723, 0.973, 8.225], [9.336, 8.487, 9.875], [3.155, 0.94, 8.496], [6.803, 7.678, 8.297], [1.872, 5.429, 5.471], [10.202, 9.527, 8.929], [5.679, 7.827, 7.128], [3.538, 2.37, 12.66], [5.149, 3.364, 6.198], [10.038, 2.383, 5.804], [9.385, 9.998, 7.648], [8.171, 4.303, 7.626], [5.798, 0.552, 6.643], [4.643, 2.355, 10.26], [9.48, 3.697, 8.374], [8.848, 3.365, 5.264], [1.297, 0.841, 12.401], [4.233, 8.568, 6.933], [7.885, 8.8, 10.572], [9.16, 3.348, 9.946], [7.244, 10.468, 6.263], [8.555, 5.945, 5.494], [9.135, 7.288, 6.213], [1.209, 3.4, 12.186], [4.518, 1.957, 8.701], [8.223, 7.359, 7.572], [0.26, 7.228, 6.391], [1.817, 6.752, 6.426], [8.934, 8.699, 5.412], [1.13, 10.145, 11.327], [1.04, 1.327, 22.3], [5.32, 4.937, 18.576], [3.635, 3.077, 21.215], [0.264, 8.307, 18.636], [8.883, 6.577, 21.191], [3.936, 3.168, 19.112], [2.518, 4.826, 20.919], [6.502, 6.641, 18.962], [7.763, 4.828, 20.907], [2.724, 3.118, 17.487], [5.006, 3.081, 22.688], [7.448, 10.071, 22.725], [6.3, 1.325, 22.311], [9.085, 10.082, 19.118], [3.636, 6.579, 21.212], [7.854, 3.333, 16.842], [8.881, 10.077, 21.19], [2.192, 3.074, 22.736], [6.7, 5.156, 16.927], [1.436, 4.682, 16.89], [0.568, 9.732, 14.83], [6.3, 4.827, 22.308], [10.25, 3.076, 22.666], [1.044, 4.824, 22.302], [0.758, 8.8, 12.122], [4.008, 1.478, 17.189], [1.599, 2.307, 14.5], [5.045, 1.333, 20.729], [5.045, 8.327, 20.728], [7.449, 6.577, 22.722], [2.19, 6.577, 22.728], [1.912, 8.394, 17.427], [7.764, 8.326, 20.904], [10.292, 1.33, 20.71], [9.498, 2.754, 15.715], [9.144, 3.011, 18.808], [10.293, 8.331, 20.712], [6.433, 3.214, 18.524], [1.426, 1.392, 16.923], [6.302, 8.324, 22.306], [7.994, 6.68, 17.555], [7.448, 3.078, 22.724], [1.044, 8.328, 22.299], [3.914, 6.599, 19.017], [3.633, 10.08, 21.211], [5.004, 10.08, 22.683], [4.511, 7.647, 16.775], [2.189, 10.077, 22.732], [2.711, 10.231, 17.316], [9.198, 6.518, 19.132], [5.474, 1.427, 18.582], [3.946, 9.936, 18.896], [10.251, 6.578, 22.666], [5.004, 6.578, 22.688], [1.219, 3.026, 18.85], [5.35, 8.304, 18.573], [1.189, 6.45, 18.691], [2.674, 6.49, 17.153], [3.982, 4.732, 17.031], [0.046, 4.756, 18.557], [8.881, 3.078, 21.192], [10.466, 1.298, 18.596], [2.517, 1.329, 20.916], [10.292, 4.825, 20.714], [7.496, 1.171, 13.831], [2.519, 8.33, 20.918], [5.043, 4.832, 20.729], [1.176, 10.208, 18.854], [10.248, 10.083, 22.665], [7.764, 1.326, 20.913], [9.461, 8.134, 17.125], [0.151, 1.16, 15.342], [10.496, 4.442, 15.556], [3.442, 9.711, 15.48], [6.603, 10.257, 13.054], [9.518, 0.45, 16.918], [6.983, 8.5, 17.168], [9.978, 7.31, 12.166], [9.212, 5.032, 17.006], [4.683, 6.21, 14.152], [4.285, 8.217, 14.923], [9.779, 8.432, 15.361], [1.367, 8.232, 13.961], [5.598, 4.988, 15.265], [10.479, 7.212, 14.05], [6.451, 10.126, 18.933], [7.886, 10.107, 17.647], [5.906, 9.016, 14.155], [7.038, 3.538, 14.902], [2.41, 7.196, 15.255]]}, "structure_after_r2SCAN": {"cell_angstrom": [10.5, 10.5, 28.0], "elements": "O O O O O Si Si O O O O O O O Si O O Si O O O Si Si Si Si O O Si O O O Si O Si O O O O O O O Si O O O Si O Si O O Si Si O O Si O Si O O Si Si O O O Si O Si O O Si O Si Hf Hf Hf Hf Hf O O O O Hf O O Hf O Hf Hf Hf O O O O Hf O Hf O O O O O O O O O O O O O O O Hf Hf O Hf O Hf O O O Hf O Hf O O O O Hf O Hf O Hf Hf Hf O O O O O O O O O Hf Li O Ti O O Li O O Ti Li Ti Li O O Ti O O O", "tags": "111011110011111000011110100010110000011011011000010000010010110001100001212121212122212122111222111222212211211212212212111122111111212212212211111111111111111111", "positions_angstrom": [[5.294, 0.389, 11.945], [2.56, 10.08, 10.49], [2.109, 4.631, 10.036], [6.349, 4.383, 5.746], [6.915, 8.97, 9.272], [3.959, 6.393, 12.642], [1.435, 4.745, 11.504], [5.041, 6.084, 11.426], [3.03, 7.819, 6.098], [0.044, 4.913, 8.477], [0.065, 0.119, 10.118], [8.712, 3.233, 12.582], [7.944, 9.888, 11.647], [7.579, 4.979, 11.093], [4.908, 1.946, 11.744], [4.617, 9.996, 6.267], [5.6, 1.878, 5.752], [1.66, 4.864, 8.533], [2.139, 3.711, 7.501], [2.507, 5.612, 12.342], [7.401, 7.45, 11.384], [7.364, 2.668, 13.367], [2.625, 9.894, 8.893], [7.954, 4.515, 6.01], [6.535, 6.179, 10.814], [3.749, 8.804, 8.447], [10.024, 2.492, 7.432], [2.183, 3.877, 5.88], [7.09, 1.103, 16.856], [4.959, 3.397, 7.826], [3.456, 7.941, 12.863], [8.959, 4.162, 11.272], [3.728, 3.622, 5.45], [8.817, 10.15, 6.146], [9.662, 0.844, 5.415], [1.021, 2.878, 5.284], [1.15, 9.013, 8.445], [6.125, 2.849, 12.304], [6.398, 6.405, 9.216], [2.187, 6.271, 7.938], [10.307, 5.188, 11.444], [2.031, 2.149, 12.919], [5.723, 0.973, 8.225], [9.361, 8.431, 9.841], [3.142, 0.941, 8.386], [6.803, 7.678, 8.297], [1.872, 5.429, 5.471], [10.202, 9.527, 8.929], [5.679, 7.827, 7.128], [3.598, 2.244, 12.633], [5.149, 3.364, 6.198], [10.038, 2.383, 5.804], [9.385, 9.998, 7.648], [8.171, 4.303, 7.626], [5.798, 0.552, 6.643], [4.568, 2.331, 10.21], [9.48, 3.697, 8.374], [8.848, 3.365, 5.264], [1.265, 0.773, 12.47], [4.233, 8.568, 6.933], [7.913, 8.749, 10.544], [9.181, 3.276, 9.915], [7.244, 10.468, 6.263], [8.555, 5.945, 5.494], [9.135, 7.288, 6.213], [1.259, 3.271, 12.072], [4.493, 1.95, 8.656], [8.223, 7.359, 7.572], [0.26, 7.228, 6.391], [1.817, 6.752, 6.426], [8.934, 8.699, 5.412], [1.139, 10.143, 11.293], [1.103, 1.158, 21.992], [5.371, 4.779, 18.286], [3.697, 2.908, 20.907], [0.31, 8.134, 18.334], [8.946, 6.408, 20.884], [3.98, 2.993, 18.782], [2.581, 4.656, 20.612], [6.562, 6.499, 18.678], [7.826, 4.659, 20.599], [2.763, 2.945, 17.138], [5.068, 2.912, 22.381], [7.51, 9.902, 22.417], [6.362, 1.156, 22.003], [9.142, 9.91, 18.805], [3.698, 6.41, 20.904], [7.902, 3.189, 16.619], [8.944, 9.908, 20.883], [2.254, 2.905, 22.428], [6.752, 5.008, 16.688], [1.486, 4.541, 16.6], [0.58, 9.558, 14.643], [6.363, 4.658, 22.001], [10.312, 2.907, 22.359], [1.107, 4.655, 21.994], [0.839, 8.729, 11.962], [4.048, 1.302, 16.865], [1.693, 2.326, 14.468], [5.107, 1.164, 20.422], [5.108, 8.158, 20.42], [7.511, 6.408, 22.415], [2.253, 6.408, 22.421], [1.972, 8.218, 17.172], [7.827, 8.157, 20.596], [10.355, 1.161, 20.402], [9.513, 2.58, 15.429], [9.198, 2.842, 18.511], [10.355, 8.162, 20.404], [6.484, 3.049, 18.26], [1.455, 1.193, 16.66], [6.364, 8.155, 21.999], [8.057, 6.526, 17.27], [7.511, 2.909, 22.417], [1.106, 8.159, 21.992], [3.975, 6.422, 18.716], [3.696, 9.911, 20.904], [5.067, 9.911, 22.376], [4.549, 7.571, 16.527], [2.252, 9.908, 22.425], [2.743, 10.058, 17.056], [9.263, 6.358, 18.831], [5.493, 1.272, 18.278], [4.012, 9.802, 18.614], [10.314, 6.409, 22.358], [5.067, 6.409, 22.38], [1.276, 2.86, 18.526], [5.432, 8.16, 18.302], [1.251, 6.277, 18.421], [2.722, 6.317, 16.902], [4.049, 4.571, 16.713], [0.115, 4.594, 18.257], [8.944, 2.909, 20.884], [10.52, 1.13, 18.301], [2.579, 1.16, 20.609], [10.355, 4.656, 20.406], [7.512, 1.07, 13.706], [2.582, 8.162, 20.611], [5.105, 4.662, 20.421], [1.222, 10.038, 18.571], [10.311, 9.914, 22.358], [7.826, 1.157, 20.606], [9.554, 7.915, 16.801], [0.191, 1.012, 15.073], [10.54, 4.247, 15.291], [3.394, 9.583, 15.166], [6.624, 10.173, 12.934], [9.551, 0.298, 16.612], [7.057, 8.359, 16.89], [10.105, 7.25, 11.931], [9.266, 4.864, 16.717], [4.754, 6.125, 14.012], [4.336, 8.125, 14.71], [9.75, 8.277, 15.044], [1.429, 8.093, 13.798], [5.56, 4.823, 15.118], [10.534, 7.07, 13.798], [6.507, 9.984, 18.659], [7.91, 9.981, 17.363], [5.972, 8.919, 14.027], [7.004, 3.422, 14.734], [2.464, 7.035, 15.01]]}, "run_times": ["melt and quench of 2 cells with the learned potential PET-MAD, 64 runs (162 atoms): 2,114 to 5,623 s each on 4 vCPUs (AMD EPYC, Intel Xeon).", "r²SCAN relaxation, 128 runs (162 atoms): 72 to 1,006 s each on 16 vCPUs (AMD EPYC, Intel Xeon).", "HSE06 single point, 4 runs (162 atoms): 407 to 1,090 s each on 16 vCPUs (AMD EPYC, Intel Xeon)."]}